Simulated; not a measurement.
{"step": "CH3C(CH)NC(CH3)NC(CH2)CH2* + O* → CH3C(C)NC(CH3)NC(CH2)CH2* + OH*", "face": "Cu(111)", "about": "Part of a network of reactions for the thermal atomic layer deposition of Cu on itself. The slab was cut from the crystal at rev-vdW-DF2's lattice (a = 3.608 Å), and is 6.2 Å thick, with its lowest 50% of atoms held. In rev-vdW-DF2's tests of this slab with Cl, CO and an adatom, a finer k-mesh than the energies' moved an energy of adsorption by up to 0.02 eV (1.4%), a wider cell (where the site was the same) by 0.03 eV (2.2%), and more held layers by 0.04 eV (3.0%), where the percentages are of those energies' mean size.", "method": "Plane-wave PAW DFT in our DFT code. rev-vdW-DF2 made the structures and vibrations, from starts that learned potentials proposed, and r²SCAN+rVV10, optB88-vdW and RPBE are single points on those structures. optB88-vdW is close kin to rev-vdW-DF2, so their agreement shows little, and RPBE has no dispersion, so it binds large fragments too weakly. A star marks what is adsorbed. Each fragment is alone in its cell on a clean face, where a film that grows is crowded and rough. Energies are electronic, with no zero-point energy unless they say so. The slab is Cu100, with its lowest 50 atoms held, in a cell of 1.41 nm² by 25 Å, with a dipole correction. Its k-mesh is 2×2 shifted for structures and 3×3 shifted for energies, which are extrapolated from a Gaussian smearing of 0.2 eV. Each energy had a search for lower electronic states. rev-vdW-DF2's also tested for a magnet, and the other methods have spin only where it found one. Wavenumbers are with the slab held still, so by the reduced mass the stretch of a bond to one of its atoms is too low, by up to about half where that atom is much the lighter. Reactants and products are each at their lowest found, and apart, from runs that aren't among those timed here. Atoms count as bonded within 1.22 times the sum of their covalent radii plus 0.1 Å, and hollows of different stacking aren't told apart.", "search": "The learned potential PET-MAD began 18 scans and 40 guesses with the bonds half made, and refined the lowest, which it also tried at 24 other places. Another learned potential climbed from 32 copies of the lowest tops. DFT tried 3 of the lowest paths, and a lower one may exist. Moves between sites and conformers are taken to be faster than the step. One calculator jumped between all these structures, which is the likely cause of any warning on its trajectory's energy.", "known_errors": ["Against 15 barriers of small molecules on Ru, Rh, Ir and NiAl, derived from measurements (three are those of functionals that match molecular beams, one of them RPBE), the mean absolute error was 0.41 eV (46% of the mean size) in rev-vdW-DF2, 0.50 (55%) in r²SCAN+rVV10, 0.35 (39%) in optB88-vdW and 0.16 (18%) in RPBE. On average rev-vdW-DF2 put the 7 from the gas 0.56 eV (77%) too low, the 5 splittings on the surface 0.29 eV (31%) too low and the 3 recombinations 0.28 eV (22%) too high. In rev-vdW-DF2, 29 differences between them of over 0.2 eV (0.87 on average) were 58% off, and 86% had the right sign. So rev-vdW-DF2 missed our pass mark (0.2 eV and 25%, with differences under 50% off and 85% right in sign). RPBE met it. Trends between faces are barely tested. No measured case had a halogen, a precursor or a large ligand, or was on Mo or a silicide.", "A random 162 steps were searched again on PET-MAD alone, about three times as hard and from another seed. In rev-vdW-DF2 its top was over 0.1 eV lower (about 14% of a typical barrier) in 24, and that much higher in 11. Only 10 of the lower ones were converged saddles that lead to the products, and those were at most 0.5 eV lower.", "As a test of the program alone, VASP made r²SCAN+rVV10 single points on the same structures for 1099 steps of smaller fragments without spin. Its barriers differed from our DFT code's by a mean 0.004 eV (0.6% of their mean size), and by at most 0.03."], "outcome": "The top is a saddle that was converged on DFT's forces, with a negative curvature along its mode. DFT relaxations from its two sides gave the structures before and after it. Those could stop at 0.05 eV/Å, so either may be a shelf and no true minimum.", "top_above_the_reactants_eV": {"rev-vdW-DF2": 1.28, "r²SCAN+rVV10": 1.33, "optB88-vdW": 1.36, "RPBE": 1.5, "range": "0.22 eV, 16% of their mean size (0.08 eV without RPBE)"}, "reaction_energy_eV": {"rev-vdW-DF2": 0.45, "r²SCAN+rVV10": 0.4, "optB88-vdW": 0.5, "RPBE": 0.64, "range": "0.24 eV, 48% of their mean size (0.10 eV without RPBE)", "signs": "agree"}, "rates": {"about": "By transition-state theory, at kT/h over the highest in free energy of the top and the two sides, with no tunnelling, diffusion or count of equivalent paths. Where two fragments meet, a constant is per site, and is to be multiplied by both coverages. The adsorbate's atoms vibrate harmonically on a rigid slab, with imaginary modes and those under 50 cm⁻¹ raised to that, which understates the entropy of what is loosely bound.", "°C": [200, 300, 400], "forward": {"rev-vdW-DF2_zero_point_change_to_the_top_eV": -0.17, "rev-vdW-DF2_prefactor_over_the_top_at_300_°C_per_s": "8.1e+12", "log10_rate_constant_per_s": {"rev-vdW-DF2": [1.0, 3.1, 4.6], "r²SCAN+rVV10": [0.5, 2.8, 4.3], "optB88-vdW": [0.2, 2.5, 4.1], "RPBE": [-1.4, 1.2, 3.0], "range": [2.4, 1.9, 1.6], "range_without_RPBE": [0.8, 0.6, 0.5]}}, "backward": {"rev-vdW-DF2_zero_point_change_to_the_top_eV": -0.13, "rev-vdW-DF2_prefactor_over_the_top_at_300_°C_per_s": "4.5e+12", "log10_rate_constant_per_s": {"rev-vdW-DF2": [5.1, 6.4, 7.4], "r²SCAN+rVV10": [4.2, 5.7, 6.7], "optB88-vdW": [4.9, 6.2, 7.2], "RPBE": [4.8, 6.2, 7.2], "range": [0.9, 0.7, 0.7], "range_without_RPBE": [0.9, 0.7, 0.7]}}}, "in_rev-vdW-DF2": {"apart": {"CH3C(CH)NC(CH3)NC(CH2)CH2*": "C to 2 Cu; N to 1 Cu (×2); C to 1 Cu (×2)", "O*": "O to 3 Cu", "CH3C(C)NC(CH3)NC(CH2)CH2*": "C to 3 Cu; N to 1 Cu (×2); C to 1 Cu (×2)", "OH*": "O to 3 Cu"}, "along_the_path": {"before": {"eV_against_the_top_on_the_structures_mesh": -1.29, "parting_C1–H2_Å": 1.1, "forming_H2–O22_Å": 2.43, "bonded": "C to 2 Cu; N to 1 Cu (×2); C to 1 Cu (×2); O to 3 Cu"}, "top": {"eV_against_the_top_on_the_structures_mesh": 0.0, "parting_C1–H2_Å": 1.46, "forming_H2–O22_Å": 1.25, "bonded": "C to 3 Cu; C to 1 Cu (×3); N to 1 Cu (×2); O to 3 Cu"}, "after": {"eV_against_the_top_on_the_structures_mesh": -0.7, "parting_C1–H2_Å": 2.63, "forming_H2–O22_Å": 0.98, "bonded": "C to 3 Cu; C to 1 Cu (×3); N to 1 Cu (×2); O to 2 Cu"}}, "at_the_top": {"bonds_to_the_slab_Å": {"C1–Cu(s)": [1.93, 2.1, 2.27], "C3–Cu(s)": [2.38], "N8–Cu(s)": [2.04], "N14–Cu(s)": [1.99], "C16–Cu(s)": [2.16], "C19–Cu(s)": [2.09], "O22–Cu(s)": [1.94, 2.01, 2.12]}, "own_bonds_Å": {"C1–C3": 1.4, "C3–C4": 1.51, "C3–N8": 1.4, "N8–C9": 1.35, "C9–C10": 1.51, "C9–N14": 1.34, "N14–C15": 1.41, "C15–C16": 1.41, "C15–C19": 1.44, "H2–O22": 1.25}, "bader_charge_e": -1.77, "bader_charges_e": {"C1": -0.56, "C3": 0.35, "C4": 0.03, "N8": -1.13, "C9": 0.99, "C10": 0.03, "N14": -1.15, "C15": 0.32, "C16": -0.15, "C19": -0.17, "O22": -1.05}, "work_function_eV": {"clean": 5.04, "with_it": 4.14}, "d_band_centre_of_the_bonded_atoms_when_clean_eV": -2.45, "largest_move_of_a_slab_atom_Å": 0.17, "wavenumbers_cm-1": "1630i 59 76 90 93 146 176 195 218 237 262 278 282 296 299 306 324 362 395 419 463 503 521 553 590 605 655 701 729 776 796 826 876 951 973 988 994 1004 1006 1046 1076 1193 1247 1293 1302 1327 1342 1353 1364 1409 1418 1419 1423 1437 1444 1463 2940 2969 2998 3003 3034 3036 3039 3050 3081 3123", "structure_Å": "C1 0.00 0.00 1.39; H2 -0.61 -1.29 1.66; C3 0.78 0.82 2.22; C4 1.54 0.17 3.35; H5 1.17 0.49 4.34; H6 1.42 -0.92 3.28; H7 2.62 0.39 3.29; N8 0.87 2.19 1.92; C9 1.59 3.14 2.56; C10 2.02 3.06 4.00; H11 2.90 2.42 4.14; H12 1.21 2.66 4.62; H13 2.28 4.06 4.37; N14 1.82 4.26 1.88; C15 2.82 5.21 2.18; C16 4.16 4.77 2.30; H17 4.91 5.48 2.66; H18 4.36 3.72 2.53; C19 2.45 6.60 2.13; H20 3.19 7.30 2.52; H21 1.42 6.80 2.44; O22 -1.19 -2.36 1.36; Cu(s) 1.52 0.38 0.00; Cu(s) -1.21 0.49 -0.03; Cu(s) 0.33 -1.76 0.00; Cu(s) 0.13 2.60 0.07; Cu(s) 1.35 4.77 0.01; Cu(s) 4.11 4.85 0.14; Cu(s) 2.64 7.05 0.10; Cu(s) -1.03 -3.93 0.11; Cu(s) -2.49 -1.74 0.06"}}, "notes": ["Whatever has over nine atoms other than H is in a wider cell than the rest. Each energy is taken against its own cell's clean slab."], "run_times": ["a search for a fragment's poses with the learned potential PET-MAD (121 atoms): 962 s on 16 vCPUs (AMD EPYC).", "a search for a step's saddles with the learned potential PET-MAD (122 atoms): 937 s on 16 vCPUs (AMD EPYC).", "rev-vdW-DF2 search for a saddle and its ends in our DFT code, with the learned potential PET-MAD choosing the steps (122 atoms): 1,817 s on 16 vCPUs (AMD EPYC).", "rev-vdW-DF2 relaxation of a slab in our DFT code (100 atoms): 52 s on 16 vCPUs (AMD EPYC).", "rev-vdW-DF2 single point on a slab in our DFT code, with a search for lower electronic states, 3 runs (100 to 122 atoms): 39 to 812 s each on 16 vCPUs (AMD EPYC, Intel Xeon).", "r²SCAN+rVV10 single point on a slab in our DFT code, with a search for lower electronic states, 2 runs (100 to 122 atoms): 264 to 354 s each on 16 vCPUs (AMD EPYC).", "optB88-vdW single point on a slab in our DFT code, with a search for lower electronic states, 2 runs (100 to 122 atoms): 148 to 194 s each on 16 vCPUs (Intel Xeon).", "RPBE single point on a slab in our DFT code, with a search for lower electronic states, 2 runs (100 to 122 atoms): 95 to 118 s each on 16 vCPUs (AMD EPYC, Intel Xeon).", "searches for saddles and their ends with a learned potential, and not DFT (122 atoms): 22 s on one shared H100.", "rev-vdW-DF2 force constants of an adsorbate by finite differences in our DFT code, 4 runs (122 atoms): 1,440 to 1,914 s each on 16 vCPUs (AMD EPYC, Intel Xeon)."]}